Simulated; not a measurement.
{"formula": "ZnBeS2", "space_group": "Pna2_1", "property": "second-order optical susceptibility", "method": {"name": "r²SCAN perturbation theory to third order, for the electrons at low frequency with the ions held", "program": "The DFT code, with our own scripts for the figures over directions", "known_error": "In our tests on 17 crystals with gaps over 1.5 eV in r²SCAN, a main entry was typically 15% from the one measured with infrared light and at worst 3 times it, in NaNO₂, and small entries were far rougher."}, "notes": ["The response has local fields but no excitons, and keeps r²SCAN's own gap, which is about 4.0 eV on its k-mesh, though a mesh can miss the band edges.", "d is half of χ⁽²⁾, in Voigt's notation with x, y and z along a, b and c. Symmetry, and Kleinman's at low frequency, gives the entries that aren't listed, and all change sign in the inverted crystal.", "A powder's d is Kurtz and Perry's root mean square over orientations, which ignores phase matching. The largest d is a size, without its sign.", "Miller's ratio is the powder's d over the cube of the mean linear susceptibility.", "The remaining notes are on the crystal's structure and ground state.", "The gap in r²SCAN is typically 20 to 30% too narrow, by our tests."], "structure": {"cell": {"a": 6.238, "b": 7.251, "c": 5.95}, "sites": [["Zn", "4a", 0.0877, 0.1239, 0], ["Be", "4a", 0.077, 0.6255, 0.0015], ["S", "4a", 0.0669, 0.6096, 0.6447], ["S", "4a", 0.0988, 0.1404, 0.6093]], "relaxed_in": "r²SCAN", "starting_structure": "a calculated one from the Alexandria database"}, "values": {"powder_d_pm_per_V": 3.66, "largest_d_with_pump_and_harmonic_polarised_alike_pm_per_V": 7.83, "light_polarised_for_that_d": "along c", "d_pm_per_V": {"d33": -7.83, "d32": 3.15, "d31": 2.51}, "refractive_indices_for_light_polarised": {"along a": 2.267, "along b": 2.286, "along c": 2.301}, "miller_ratio_pm_per_V": 0.049}, "ground_state": {"method": "r²SCAN", "program": "dft", "energy_above_hull_meV_per_atom": 14, "magnetic_order": "none"}, "run_times": {"this_property": ["r²SCAN DFPT Raman tensors and χ⁽²⁾ with their ground state (16 atoms, 3×3×3 k-mesh, 180-point k-mesh for the density and further k-points of its own for the field's response): 2.0 min on 16 vCPUs (AMD EPYC)."]}}